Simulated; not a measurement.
{"formula": "YGa2Si", "space_group": "P4/mmm", "property": "electric field gradients and quadrupole couplings", "method": {"name": "r²SCAN", "program": "dft", "known_error": "In our tests on 74 crystals, 83 quadrupole couplings of various elements lay typically 10% from the measured ones, and within 25% four times in five, though small ones can be far off."}, "notes": ["The gradients are for atoms at rest. Vzz is the tensor's principal value of largest size. A coupling is the size of eQVzz/h, for the isotope's tabulated quadrupole moment Q (Stone, IAEA, INDC(NDS)-0833, 2021)."], "caution": "Some of these results are doubtful; see the notes after them.", "structure": {"cell": {"a": 4.156, "c": 4.351}, "sites": [["Y", "1a", 0, 0, 0], ["Ga", "2e", 0, 0.5, 0.5], ["Si", "1c", 0.5, 0.5, 0]], "relaxed_in": "r²SCAN", "starting_structure": "a calculated one from the Alexandria database"}, "values": {"sites": {"Y": {"Vzz_1e21_V_per_m2": 1.69, "asymmetry": 0.0}, "Ga": {"Vzz_1e21_V_per_m2": 5.7, "asymmetry": 0.46, "Vzz_axis": "at right angles to c", "isotope": "69Ga", "quadrupole_coupling_size_MHz": 23.6, "highest_NQR_line_MHz": 12.2}, "Si": {"Vzz_1e21_V_per_m2": 5.61, "asymmetry": 0.0}}}, "ground_state": {"method": "r²SCAN", "program": "dft", "energy_above_hull_meV_per_atom": 174, "magnetic_order": "none"}, "notes_on_the_results": {"notes": ["By Löwdin's projections, Ga's p orbital along the axis of Vzz holds 0.58 electrons, and the two across it 0.71 each on average. These counts move charge from anions to cations, so they compare only between sites with like neighbours, and to about 0.03 electron. In our tests an imbalance of under 0.2 electron followed the gradient poorly.", "At Y and Si, a coarser mesh of k-points may change the gradient by up to a quarter, or by 0.04 × 10²¹ V/m² where it is small."]}, "run_times": {"this_property": ["r²SCAN single point with electric field gradients (4 atoms, 12,996 k-points): 9 s on 16 vCPUs (AMD EPYC).", "r²SCAN single point with electric field gradients (4 atoms, 5,096 k-points): 25 s on 4 vCPUs (Intel Xeon).", "r²SCAN single point (4 atoms, 2,662 k-points): 21 s on 4 vCPUs (Intel Xeon).", "Together these used 5.5 vCPU-minutes."]}}